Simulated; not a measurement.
{"formula": "SnAs", "space_group": "Fm-3m", "property": "phonon-limited electrical resistivity", "method": {"name": "Harmonic phonons and their coupling to the electrons by linear response in r²SCAN, without spin–orbit coupling, and then the Boltzmann equation, whose result our own script scales to the converged plasma energy", "program": "dft", "known_error": "In our tests it gave 0.35 to 1.6 times the measured resistivities of 37 compounds, and typically 0.85 times."}, "notes": ["The mesh of phonons stands for a supercell 12 Å wide. The electrons' smearing of 0.4 eV, with which the phonons were calculated, can hide a weak charge-density wave. For the sums over the Fermi surface, the phonons and their coupling were interpolated onto a much denser mesh.", "The wire is a square one along an edge of the cubic cell, whose walls scatter every electron diffusely. Wires in other directions may differ: in our two tests on cubic metals, they gave up to 7% more in NiAl, and about twice as much in ReO₃.", "In our tests on 20 superconductors, λ in r²SCAN was typically 1.5 times the value inferred from experiment.", "The remaining notes are on the crystal's structure and ground state.", "A real form can lie above another if it is made at high pressure or temperature. DFT can also misrank two forms, as r²SCAN puts rutile above anatase, and hcp Co above bcc."], "caution": "Some of these results are doubtful; see the notes after them.", "values": {"resistivity_300K_microohm_cm": 9.4, "resistivity_rise_300K_percent_per_K": 0.35, "resistivity_77K_microohm_cm": 1.7, "resistivity_of_8nm_wire_along_best_of_three_axes_300K_microohm_cm": 16, "current_weighted_mean_free_path_300K_nm": 10, "drude_lifetime_300K_fs": 6.7, "electronic_thermal_conductivity_by_wiedemann_franz_300K_W_per_m_K": 78, "plasma_energy_eV": 8.8, "root_mean_square_fermi_speed_1e6_m_per_s": 1.51, "states_of_both_spins_at_fermi_level_per_eV_per_atom": 0.31, "electron_phonon_coupling_lambda": 0.55, "transport_electron_phonon_coupling": 0.63, "phonon_energy_below_which_half_of_the_transport_coupling_lies_meV": 15, "phonon_energy_below_which_half_of_the_resistivity_at_77K_lies_meV": 14}, "measured": ["Measured: electron–phonon coupling constant 0.62 (by McMillan's formula, from transport and heat capacity measurements).", "Measured: electron–phonon coupling constant 0.66 (single crystal, by McMillan's formula, inverted McMillan equation from Tc and calorimetric Debye temperature).", "Measured: electron–phonon coupling constant 0.7 (NaCl-type (rock salt), by McMillan's formula, heat capacity with McMillan formula).", "Measured: resistivity 50 μΩ cm (298 K)."], "structure": {"cell": {"a": 5.75}, "sites": [["Sn", "4a", 0, 0, 0], ["As", "4b", 0.5, 0.5, 0.5]], "relaxed_in": "r²SCAN", "starting_structure": "a calculated one from the Materials Project"}, "ground_state": {"method": "r²SCAN", "program": "dft", "energy_above_hull_meV_per_atom": 29, "magnetic_order": "none"}, "notes_on_the_results": {"notes": ["In μΩ cm, the resistivity is 1207 times the transport coupling, λ_tr, over the square of the plasma energy in eV, times 0.97 for how fully 300 K excites the phonons, and times 0.99 for the rest: the current favours the states that scatter least, and the bands change within kT of the Fermi level. The rise with temperature and the value at 77 K are by Ziman's formula, which at 77 K lay 10 to 80% above the full Boltzmann equation in our tests.", "The mean free path isn't scaled to the converged plasma energy, and its convergence with the mesh for the Fermi surface wasn't checked. With an eighth of the points on the mesh for the Fermi surface, the resistivity comes out 2% lower, and the wire's differs by 1%. The full mesh's density of states is within 3% of the converged one. The phonons' own mesh wasn't refined. The phonons were calculated directly at none of the wavevectors that would double the primitive cell, so an instability there could be missed.", "The remaining notes are on the crystal's structure and ground state.", "The crystal lies 29 meV per atom above another structure of this formula, one built by analogy with a form of GeAs, in space group C2/m."]}, "run_times": {"this_property": ["r²SCAN single point (2 atoms, 6×6×6 k-mesh): 3 s on 4 vCPUs (AMD EPYC).", "r²SCAN relaxation, 2 runs (2 atoms): 6 s (12×12×12 k-mesh, 5 steps) and 6 s (16×16×16 k-mesh, 3 steps) on 4 vCPUs (AMD EPYC).", "r²SCAN DFPT electron–phonon coupling with its ground state, Boltzmann resistivity and Eliashberg equations (2 atoms, 9×9×9 k-mesh, 3×3×3 q-mesh, 24×24×24 fine k- and q-mesh): 85 s on 16 vCPUs (AMD EPYC).", "Together these used 24 vCPU-minutes."]}}